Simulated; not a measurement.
{"formula": "ReGaSi", "space_group": "P4/nmm", "property": "lattice thermal conductivity", "of": {"temperature_K": 300}, "method": {"name": "the phonons' Boltzmann equation with three-phonon, four-phonon and isotope scattering, and wave-like tunnelling between branches, on forces from r²SCAN", "program": "The DFT code, phono3py 4.13 and FourPhonon 1.3, with our own scripts for the force constants", "known_error": "In our test of r²SCAN near 300 K on 44 crystals that are bonded in three dimensions, it lay typically 13% above single crystals' measured values and 50% above polycrystals', and one in ten was off by a factor of 2."}, "notes": ["The conductivity is a mean over directions, for the perfect lattice as it is at 0 K, whether or not that survives to this temperature.", "The force constants were fitted to the forces in 108 randomly displaced supercells, with Born charges found by perturbation theory with r²SCAN.", "The strongest bonds set the cubic forces' share, which says little of a loosely held atom.", "The carriers' medians are weighted by the heat that each mode carries, and that of the free path needn't be the product of the other two. These medians follow whichever modes still carry the heat, so more scattering can raise them.", "Branches are counted from the lowest at each wavevector.", "The phonons' mesh has 2,023 wavevectors, and a listed mode's share of the heat is that of all its equivalent wavevectors together. The modes nearest Γ also stand for the longer waves that the mesh misses, so their shares, and those of the lowest frequencies, depend on the mesh.", "Tunnelling between branches is in the conductivity, and is left out of the shares of the heat and of the medians.", "The grains' walls are taken to scatter every phonon. The values by axis within one grain include tunnelling.", "The crystal is taken as perfectly ordered, and any mixing of its elements on one kind of site, as in a solid solution, would usually lower the conductivity, and greatly if their masses differ widely.", "Wavevectors q are in the reciprocal axes of the conventional cell.", "The values leave out spin–orbit coupling.", "The remaining notes are on the crystal's structure and ground state.", "In an intermetallic compound, boride, carbide or silicide of a transition metal, the gap in r²SCAN can be too wide as well as too narrow."], "values": {"conductivity_W_per_m_K": 15, "conductivity_by_axis_W_per_m_K": {"a": 17, "b": 17, "c": 11}, "isotopically_pure_conductivity_W_per_m_K": 15, "conductivity_in_100_nm_grains_W_per_m_K": 10, "conductivity_by_axis_within_one_100_nm_grain_W_per_m_K": {"a": 12, "b": 12, "c": 6.6}, "frequency_below_which_heat_is_carried_in_100_nm_grains_cm-1": {"50%": 129, "90%": 203}, "percent_of_heat_by_the_lowest_three_branches_in_100_nm_grains": 49, "lattice_thermal_diffusivity_mm2_per_s": 5.6, "isochoric_heat_capacity_MJ_per_m3_K": 2.71, "heat_carriers": {"median_free_path_nm": 31, "median_speed_km_per_s": 2.8, "median_lifetime_ps": 11, "percent_of_heat_capacity_that_carries_half_the_heat": 3.0}, "frequency_below_which_heat_is_carried_cm-1": {"50%": 105, "90%": 190}, "percent_of_heat_by_frequency_cm-1": {"0 to 50": 19, "50 to 100": 28, "100 to 150": 25, "150 to 200": 21, "200 to 250": 2, "250 to 300": 0, "over 300": 5}, "percent_of_heat_by_branch": {"1": 19, "2": 17, "3": 25, "4": 6, "5": 7, "6": 4, "7 to 18": 22}, "modes_that_carry_the_most_heat": [{"branch": 3, "at": "q = (1/17, 0, 0)", "equivalent_wavevectors": 4, "frequency_cm-1": 37, "speed_km_per_s": 5.9, "lifetime_ps": 110, "percent_of_heat": 4.8}, {"branch": 3, "at": "q = (1/17, 0, 1/7)", "equivalent_wavevectors": 8, "frequency_cm-1": 53, "speed_km_per_s": 6.0, "lifetime_ps": 32, "percent_of_heat": 2.4}, {"branch": 3, "at": "q = (0, 0, 1/7)", "equivalent_wavevectors": 2, "frequency_cm-1": 36, "speed_km_per_s": 5.9, "lifetime_ps": 82, "percent_of_heat": 1.7}, {"branch": 1, "at": "q = (1/17, 0, 1/7)", "equivalent_wavevectors": 8, "frequency_cm-1": 31, "speed_km_per_s": 3.5, "lifetime_ps": 61, "percent_of_heat": 1.5}, {"branch": 3, "at": "q = (2/17, 1/17, 1/7)", "equivalent_wavevectors": 16, "frequency_cm-1": 89, "speed_km_per_s": 5.3, "lifetime_ps": 14, "percent_of_heat": 1.3}, {"branch": 2, "at": "q = (1/17, 0, 0)", "equivalent_wavevectors": 4, "frequency_cm-1": 25, "speed_km_per_s": 4.0, "lifetime_ps": 66, "percent_of_heat": 1.3}, {"branch": 1, "at": "q = (1/17, 0, 0)", "equivalent_wavevectors": 4, "frequency_cm-1": 24, "speed_km_per_s": 3.8, "lifetime_ps": 68, "percent_of_heat": 1.2}, {"branch": 3, "at": "q = (1/17, 1/17, 1/7)", "equivalent_wavevectors": 8, "frequency_cm-1": 65, "speed_km_per_s": 5.8, "lifetime_ps": 19, "percent_of_heat": 1.2}], "heat_capacity_weighted_anharmonic_linewidth_percent_of_frequency": 0.65, "cubic_forces_at_classical_thermal_displacements_percent_of_harmonic": 11, "four_phonon_percent_of_heat_carrying_phonons_scattering": 6, "tunnelling_percent_of_conductivity": 1}, "structure": {"origin_choice": 2, "cell": {"a": 3.189, "c": 8.026}, "sites": [["Re", "2c", 0.25, 0.25, 0.2299], ["Ga", "2c", 0.25, 0.25, 0.5858], ["Si", "2c", 0.25, 0.25, 0.9151]], "relaxed_in": "r²SCAN", "starting_structure": "a calculated one from the Materials Cloud three-dimensional crystals database, as copied in the data set Massive Atomic Diversity"}, "ground_state": {"method": "r²SCAN", "program": "dft", "energy_above_hull_meV_per_atom": 0, "magnetic_order": "none"}, "notes_on_the_results": {"notes": ["The conductivity would be 8% higher without four-phonon scattering, and 3% lower in the relaxation-time approximation.", "Our own correction for the longest sound waves, which phono3py's mesh samples poorly, gives 8% of the conductivity.", "By the fitted force constants, the lowest optical mode at Γ is 133 cm⁻¹, moving the atoms mostly perpendicular to c, with 75% of its kinetic energy on Ga and 22% on Re; and the lowest mode of the waves that double the cell, at Z, is 79 cm⁻¹, moving the atoms mostly perpendicular to c, with 83% of its kinetic energy on Re and 13% on Si. A mode can be low because its atoms are heavy, so these shares needn't show which atom is held most loosely.", "A separate calculation of its harmonic spectrum, by frozen waves, found no imaginary mode at its own wavevectors."]}, "run_times": {"this_property": ["Drawing of randomly displaced supercells: 1 s on 4 vCPUs (Intel Xeon).", "r²SCAN single point, 112 runs: from 7 s (18 atoms, 72 k-points) to 33 s (30 atoms, 100 k-points) on 16 vCPUs (AMD EPYC), summing to 25 min.", "r²SCAN DFPT permittivity and Born charges with their ground state (6 atoms, 256 k-points, further k-points of its own for the field's response): 30 s on 4 vCPUs (AMD EPYC).", "phono3py and FourPhonon, phonon Boltzmann transport with three-phonon scattering and randomly sampled four-phonon processes, after a fit of force constants to given forces (6 atoms, 2,023 three-phonon q-points): 4.0 min on 16 vCPUs (AMD EPYC).", "Together these used 7.8 vCPU-hours."]}}